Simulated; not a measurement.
{"formula": "HfTaO3N", "space_group": "P2_1", "property": "phonon spectrum", "method": {"name": "harmonic phonons by finite displacements in r²SCAN", "program": "The DFT code for the forces and phonopy 4.13 for the interpolation, with our own scripts for the force constants and sums", "known_error": "In our tests of r²SCAN on insulators without moments, the highest optical frequency at Γ, without any longitudinal shift, was typically 1.3% from the measured one (91 crystals) and the entropy at 298 K 1.2% (62), with nine in ten within about 6 and 4%, but one soft polar mode was 30% too low."}, "notes": ["The force constants are from frozen waves at 8 distinct wavevectors, on a superlattice that is at least 10 Å across.", "The LO–TO splitting is from Born charges and ε∞ found by perturbation theory with r²SCAN.", "The optical frequencies at Γ are without the shift of the longitudinal modes.", "The sums over the modes are given whether or not the crystal survives to each temperature, and leave out anharmonicity and thermal expansion.", "An instability between the calculated wavevectors could be missed, as could a weak one to a uniform strain.", "The Debye temperature is that of a Debye spectrum with the same mean frequency, and can lie far from the usual one, which rests on the sound waves.", "The dispersion's lines are in the reciprocal axes of the conventional cell, and run from Γ up to the wave that doubles the primitive cell. A point with * is interpolated, which is least sure for the lowest branches, and can make a real mode imaginary. At ζ = 0 the longitudinal modes have their shift for that direction.", "Wavevectors q are in the reciprocal axes of the conventional cell.", "The values leave out spin–orbit coupling.", "The remaining notes are on the crystal's structure and ground state.", "In a wide-gap oxide of Ti, V, Nb, Ta, Mo or W, the gap in r²SCAN is typically 0 to 15% below the measured edge of absorption, by our tests."], "structure": {"cell": {"a": 5.043, "b": 5.09, "c": 5.278, "beta": 99.14}, "sites": [["Hf", "2a", 0.2181, 0, 0.0359], ["Ta", "2a", 0.2123, 0.5919, 0.5368], ["O", "2a", 0.0537, 0.292, 0.7713], ["O", "2a", 0.4258, 0.6969, 0.8948], ["O", "2a", 0.4415, 0.844, 0.3979], ["N", "2a", 0.0519, 0.3045, 0.2906]], "relaxed_in": "r²SCAN", "starting_structure": "a calculated one from the Materials Project"}, "values": {"has_imaginary_modes": false, "highest_frequency_cm-1": 823, "optical_frequencies_at_gamma_cm-1": [124, 133, 133, 145, 167, 167, 188, 230, 243, 248, 262, 264, 333, 352, 367, 378, 385, 409, 436, 451, 455, 502, 514, 517, 527, 608, 639, 639, 678, 708, 742, 760, 813], "highest_longitudinal_frequency_at_gamma_cm-1": 822, "frequencies_at_zone_boundary_cm-1": {"q = (0, 0, 1/2)": [75, 82, 102, 107, 142, 147, 174, 185, 197, 200, 208, 216, 256, 262, 299, 299, 371, 375, 399, 404, 461, 462, 483, 498, 500, 512, 535, 564, 626, 631, 697, 698, 705, 727, 754, 811], "q = (1/2, 0, 0)": [82, 99, 107, 117, 130, 144, 169, 175, 190, 191, 199, 208, 250, 260, 272, 332, 340, 360, 390, 404, 432, 433, 465, 482, 485, 517, 558, 589, 630, 642, 654, 668, 675, 798, 800, 812], "q = (0, 1/2, 0)": [90, 90, 108, 108, 148, 148, 182, 182, 199, 199, 215, 215, 244, 244, 313, 313, 350, 350, 380, 380, 446, 446, 484, 484, 523, 523, 562, 562, 618, 618, 662, 662, 760, 760, 800, 800], "q = (1/2, 1/2, 0)": [96, 96, 116, 116, 127, 127, 181, 181, 210, 210, 217, 217, 254, 254, 311, 311, 376, 376, 394, 394, 428, 428, 496, 496, 531, 531, 564, 564, 597, 597, 644, 644, 750, 750, 795, 795], "q = (1/2, 1/2, 1/2)": [97, 97, 120, 120, 127, 127, 140, 140, 215, 215, 244, 244, 268, 268, 306, 306, 389, 389, 434, 434, 471, 471, 516, 516, 532, 532, 563, 563, 592, 592, 622, 622, 746, 746, 776, 776], "q = (1/2, 0, 1/2)": [106, 107, 119, 122, 138, 158, 172, 179, 193, 195, 208, 220, 231, 263, 315, 344, 353, 371, 406, 424, 434, 449, 486, 503, 506, 539, 567, 580, 600, 610, 612, 651, 716, 757, 798, 821], "q = (0, 1/2, 1/2)": [112, 112, 128, 128, 133, 133, 175, 175, 196, 196, 207, 207, 266, 266, 300, 300, 377, 377, 432, 432, 463, 463, 492, 492, 525, 525, 582, 582, 602, 602, 642, 642, 732, 732, 796, 796]}, "dispersion_cm-1": {"(ζ, 0, 0)": {"ζ = 0": [0, 0, 0, 124, 133, 133, 145, 167, 169, 188, 235, 243, 249, 264, 273, 347, 367, 368, 378, 409, 423, 437, 455, 459, 502, 517, 520, 608, 632, 639, 664, 708, 733, 742, 787, 816], "ζ = 1/4*": [48, 60, 100, 123, 131, 139, 151, 164, 166, 189, 229, 235, 245, 263, 273, 340, 351, 365, 384, 409, 433, 437, 450, 465, 499, 517, 539, 599, 634, 643, 656, 685, 694, 778, 801, 812], "ζ = 1/2": [82, 99, 107, 117, 130, 144, 169, 175, 190, 191, 199, 208, 250, 260, 272, 332, 340, 360, 390, 404, 432, 433, 465, 482, 485, 517, 558, 589, 630, 642, 654, 668, 675, 798, 800, 812]}, "(0, ζ, 0)": {"ζ = 0": [0, 0, 0, 125, 133, 133, 145, 167, 168, 189, 230, 244, 248, 262, 287, 333, 352, 368, 385, 395, 418, 436, 451, 501, 514, 515, 527, 600, 630, 639, 678, 696, 732, 760, 783, 813], "ζ = 1/4*": [48, 59, 102, 120, 134, 147, 148, 166, 180, 200, 229, 233, 239, 265, 294, 333, 338, 366, 382, 386, 431, 443, 462, 502, 506, 519, 539, 596, 619, 634, 668, 673, 747, 763, 790, 809], "ζ = 1/2": [90, 90, 108, 108, 148, 148, 182, 182, 199, 199, 215, 215, 244, 244, 313, 313, 350, 350, 380, 380, 446, 446, 484, 484, 523, 523, 562, 562, 618, 618, 662, 662, 760, 760, 800, 800]}, "(0, 0, ζ)": {"ζ = 0": [0, 0, 0, 124, 133, 133, 145, 167, 169, 188, 234, 243, 251, 262, 264, 345, 361, 367, 378, 393, 409, 451, 455, 502, 514, 517, 526, 608, 619, 639, 673, 703, 708, 742, 760, 817], "ζ = 1/4*": [47, 49, 98, 122, 123, 137, 148, 179, 184, 193, 229, 236, 257, 261, 270, 326, 371, 377, 383, 401, 436, 447, 470, 497, 503, 518, 524, 603, 616, 636, 683, 701, 707, 735, 757, 814], "ζ = 1/2": [75, 82, 102, 107, 142, 147, 174, 185, 197, 200, 208, 216, 256, 262, 299, 299, 371, 375, 399, 404, 461, 462, 483, 498, 500, 512, 535, 564, 626, 631, 697, 698, 705, 727, 754, 811]}}, "density_of_states": {"bin_width_cm-1": 50, "percent_of_modes": [0, 4, 13, 9, 9, 6, 4, 7, 7, 8, 7, 5, 7, 4, 3, 5, 2]}, "mean_frequency_cm-1": 394, "mean_frequency_by_element_cm-1": {"Hf": 168, "Ta": 184, "O": 478, "N": 578}, "debye_temperature_of_the_mean_frequency_K": 756, "widest_gap_cm-1": 0, "zero_point_energy_meV_per_atom": 73.3, "vibrational_free_energy_meV_per_atom": {"50 K": 73, "100 K": 72, "200 K": 64, "298 K": 49, "600 K": -31, "1000 K": -191}, "vibrational_entropy_J_per_K_mol_atoms": {"50 K": 1.0, "100 K": 4.1, "200 K": 11.3, "298 K": 17.7, "600 K": 32.2, "1000 K": 44.2}, "isochoric_heat_capacity_J_per_K_mol_atoms": {"50 K": 2.5, "100 K": 7.0, "200 K": 14.0, "298 K": 18.2, "600 K": 22.8, "1000 K": 24.1}, "isochoric_specific_heat_at_298_K_J_per_g_K": 0.258, "mean_on_site_force_constant_N_per_m": {"Hf": 376, "Ta": 469, "O": 243, "N": 296}, "rms_displacement_along_one_axis_at_298_K_Å": {"Hf": 0.051, "Ta": 0.048, "O": 0.068, "N": 0.061}, "rms_displacement_along_one_axis_at_0_K_Å": {"Hf": 0.026, "Ta": 0.025, "O": 0.052, "N": 0.049}, "rms_displacement_by_axis_at_298_K_Å": {"Hf": {"a": 0.051, "b": 0.051, "c": 0.051}, "Ta": {"a": 0.05, "b": 0.046, "c": 0.048}, "O": {"a": 0.067, "b": 0.071, "c": 0.069}, "N": {"a": 0.063, "b": 0.06, "c": 0.06}}}, "ground_state": {"method": "r²SCAN", "program": "dft", "energy_above_hull_meV_per_atom": 52, "magnetic_order": "none"}, "notes_on_the_results": {"notes": ["The zone's boundary is listed only where a wave doubles the cell. The softest mode there has 48% of its kinetic energy on Ta and 45% on Hf.", "The spectrum has no gap wider than 6 cm⁻¹."]}, "run_times": {"this_property": ["r²SCAN single point, 37 runs (12 atoms, 128 k-points): 27 to 39 s each on 4 vCPUs (Intel Xeon), summing to 22 min.", "r²SCAN single point, 126 runs (24 atoms): from 16 s to 49 s (both of those: 64 k-points) on 16 vCPUs (Intel Xeon), summing to 51 min.", "r²SCAN DFPT permittivity and Born charges with their ground state (12 atoms, 72 k-points, further k-points of its own for the field's response): 18 s on 16 vCPUs (Intel Xeon).", "phonopy, phonon spectrum and thermal properties from given force constants (12 atoms): 5 s on 4 vCPUs (AMD EPYC).", "phonopy, phonon density of states from given force constants (12 atoms): 3 s on 4 vCPUs (AMD EPYC).", "phonopy, phonon dispersion from given force constants (12 atoms): 2 s on 4 vCPUs (AMD EPYC).", "Together these used 15 vCPU-hours."]}}